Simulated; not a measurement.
{"formula": "InSb", "space_group": "F-43m", "property": "the electronic and static permittivities, Born charges and optical vibrations at Γ", "method": {"name": "the dielectric response, starting from the crystal as relaxed in r²SCAN+D4", "program": "our DFT code", "as_run": ["Our DFT code calculated the response to a field by perturbation theory in r²SCAN, and the vibrations at Γ from displacements in r²SCAN+D4, for the relaxed crystal."], "in_general": "Perturbation theory gives the electronic permittivity and, except in most magnets, the Born charges. Where it can't take the ground state's functional, another stands in. Harmonic vibrations give the ions' part. Against measurements, r²SCAN's electronic permittivity was typically 5% off (HSE06's 2%), at worst 31% high or 66% low, and the top frequency 3%. Across 120 crystals, r²SCAN's static permittivity was typically 4% off below 20, and 21% above. Our DFT code gives the electrons' response and force constants. A repeat uses VASP. Our own scripts take slopes where runs give only forces or Berry phases, impose symmetry and sum rules, find the modes, and apply Gonze and Lee's formulas.", "caveats": ["In our tests r²SCAN's ε∞ was 7% above measurement in GaAs, but 29% in Cu₂O, whose band edge has d states."]}, "notes": ["Our DFT code calculated the response to a field by perturbation theory in r²SCAN, and the vibrations at Γ from displacements in r²SCAN+D4, for the relaxed crystal."], "caution": "Some of these results are doubtful; see the notes after them.", "values": {"electronic_permittivity": null, "static_permittivity": null, "refractive_index": null, "birefringence": null, "lowest_optical_vibration_at_Γ_in_cm⁻¹": null, "highest_vibration_at_Γ_without_the_longitudinal_shift_in_cm⁻¹": null, "highest_vibration_at_Γ_with_the_longitudinal_shift_in_cm⁻¹": null}, "structure": {"cell": {"a": 6.532}, "sites": [["In", "4a", 0, 0, 0], ["Sb", "4c", 0.25, 0.25, 0.25]], "relaxed_in": "r²SCAN+D4", "starting_structure": "a measured one from the Crystallography Open Database"}, "notes_on_the_results": {"notes": ["This tool's values are printed only as calculated, and are too unsure to count as results. In r²SCAN+D4 the gap is only 0.09 eV, which is under the limit that we set for relying on the response to a field.", "Electronic permittivity ε∞, with the ions held: 16.80. Well below the gap and above the vibrations, the mean gives a refractive index of 4.099. In r²SCAN, whose gaps are usually too narrow, the least direct gap is only 0.09 eV, so the index and the figures that follow from it may be too large. In our tests r²SCAN's ε∞ was 7% above measurement in GaAs, but 29% in Cu₂O, whose band edge has d states.", "Born charges in e, as means over directions: In +2.30, Sb −2.30.", "Static permittivity, with the ions free and the cell held: 18.8. The ions' part comes from the vibration at 177 cm⁻¹, whose kinetic energy is 51% In and 49% Sb.", "Optical vibrations at Γ, without the longitudinal shift, in cm⁻¹: 177* (×3). Those marked * are infrared-active. With the field that a long polar wave brings, the highest frequency in any direction is 187 cm⁻¹."], "on_the_method": {"caveats": ["This tool's values are printed only as calculated, and are too unsure to count as results.", "In r²SCAN, whose gaps are usually too narrow, the least direct gap is only 0.09 eV, so the index and the figures that follow from it may be too large."]}}, "run_times": {"this_calculation": ["Our DFT code, r²SCAN+D4 finite-difference Γ-point phonons with their ground state (2 atoms, 8×8×8 k-mesh): 8 s on 4 vCPUs (Intel Xeon).", "Our DFT code, r²SCAN DFPT permittivity and Born charges with their ground state (2 atoms, 8×8×8 k-mesh, 10×10×10 non-uniform k-mesh for the field's response in a reduced basis): 55 s on 4 vCPUs (Intel Xeon).", "Together these used 4.2 vCPU-minutes."]}}